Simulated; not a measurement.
{"formula": "CoPt3", "space_group": "Pm-3m", "property": "thermal expansion", "method": {"name": "the quasi-harmonic approximation to first order (Grüneisen's relation), by finite displacements in r²SCAN", "program": "Our DFT code for the forces and stresses, with our own scripts for the phonons and their sums", "known_error": "In our test of r²SCAN on 24 metals, mostly elements, the mean coefficient near 300 K was typically 10% from the measured one, and nine in ten were within 27%."}, "notes": ["The phonons are frozen waves at 2 special wavevectors, in supercells of up to 16 atoms, with the crystal pulled and pushed by up to 0.8%.", "The modes and the stiffness are kept as at 0 K, so above 300 K a real crystal's coefficient usually rises further than these do.", "The full quasi-harmonic approximation, which lets the crystal soften as it swells, is no surer than the first order. Here the full approximation takes each frequency as a straight line in the strain. In our test on seven cubic crystals, a fifth to a third of its rise over the first-order value came from that simplification.", "In our test, a finer set of wavevectors typically moved the Grüneisen parameter of a group of modes by under 0.1, but by up to 0.4, and its mean frequency by up to 6%.", "The listed modes are at the volume of 0 K, and their Grüneisen parameters are for pressure from all sides. A single mode's is less sure than a group's, above all at a low frequency.", "Left out are defects, melting and other changes of phase, and any anharmonicity beyond the modes' shift with strain.", "The spins are held in their order of 0 K at every temperature, so the change of volume as that order is lost, as in Invar, is left out too, as is their heat capacity.", "In our test of r²SCAN on magnetic metals, the mean coefficient was 1% too high for Fe, 18% too high for Co, 19% too low for Ni (against values from memory), and 2.4 times the measured one for Cr, which is near its Néel point.", "A mean coefficient is over the directions, and at one temperature unless a range is named. The bulk moduli are Reuss's bound. Those at 0 and 300 K are the static lattice's at those temperatures' volumes, so they have only the softening that comes from swelling. The modes are grouped by frequency, and their Grüneisen parameters are weighted by heat capacity. Those, the thermal pressures and any compliances are at the volume of 0 K with zero-point motion, and the mean coefficient is the thermal pressure over three times the modulus there.", "Wavevectors q are in the reciprocal axes of the conventional cell.", "The values leave out spin–orbit coupling.", "The remaining notes are on the crystal's structure and ground state.", "r²SCAN can give a metal moments that are too large, or that the real one lacks, and can choose the wrong order."], "structure": {"cell": {"a": 3.871}, "sites": [["Co", "1a", 0, 0, 0], ["Pt", "3c", 0, 0.5, 0.5]], "relaxed_in": "r²SCAN", "starting_structure": "a measured one from the Crystallography Open Database"}, "values": {"mean_linear_expansion_at_300_K_1e-6_per_K": 9.5, "mean_linear_expansion_by_temperature_1e-6_per_K": {"100 K": 7.1, "200 K": 9.1, "300 K": 9.5, "400 K": 9.7, "500 K": 9.8, "700 K": 9.9, "1000 K": 10.0, "1300 K": 10.0}, "mean_linear_expansion_from_300_to_1000_K_1e-6_per_K": 9.8, "fully_quasi_harmonic_expansion_at_300_K_1e-6_per_K": 10.2, "mean_gruneisen_parameter_at_300_K": 2.44, "mean_frequency_by_third_of_the_modes_cm-1": {"lowest": 86, "middle": 137, "highest": 186}, "gruneisen_parameter_by_third_of_the_modes": {"lowest": 2.3, "middle": 2.5, "highest": 2.7}, "part_of_mean_expansion_by_third_of_the_modes_1e-6_per_K": {"lowest": 3.0, "middle": 3.2, "highest": 3.3}, "thermal_pressure_at_300_K_MPa_per_K": 6.8, "zero_point_swelling_percent_of_volume": 0.3, "volume_at_300_K_Å3_per_atom": 14.63, "density_at_300_K_g_per_cm3": 18.27, "static_bulk_modulus_GPa": 242, "bulk_modulus_at_0_K_GPa": 239, "bulk_modulus_at_300_K_GPa": 232, "heat_capacity_at_constant_pressure_at_300_K_J_per_K_mol_atoms": 25.1, "specific_heat_at_300_K_J_per_g_K": 0.156, "electrons_part_of_heat_capacity_J_per_K_mol_atoms": 0.6, "calculated_wavevectors": [{"at": "q = (1/4, 1/4, 0)", "percent_of_zone": 50.0, "modes_as_cm-1_and_gruneisen_parameter": [[56, 1.8], [71, 2.6], [101, 2.5], [106, 2.5], [112, 2.7], [128, 2.7], [151, 2.3], [164, 2.6], [179, 2.56], [181, 2.71], [188, 2.75], [193, 2.47]]}, {"at": "q = (1/2, 1/4, 1/4)", "percent_of_zone": 50.0, "modes_as_cm-1_and_gruneisen_parameter": [[77, 2.3], [85, 2.0], [87, 2.0], [105, 2.5], [123, 2.5], [135, 2.3], [139, 2.7], [142, 2.4], [183, 2.99], [184, 2.76], [185, 2.73], [200, 2.41]]}]}, "measured": ["Measured: volume 14.06 Å³/atom (diffraction)."], "ground_state": {"method": "r²SCAN", "program": "our DFT code", "energy_above_hull_meV_per_atom": 0, "magnetic_order": "ferromagnetic"}, "repeats": [{"of": "quasi-harmonic phonons", "report": ["Thermal expansion, quasi-harmonic to first order, in VASP with r²SCAN: there is no value. At the wavevectors where the codes are compared, and with the longer shifts of the atoms that VASP needs, it finds that small strains and shifts of the atoms are enough to put the electrons in another state. There our DFT code gives a value, and its lowest mode lies at 69 cm⁻¹."], "run_times": {"this_calculation": ["Our DFT code, r²SCAN single point, 6 runs (8 atoms, 216 k-points, spin-polarised): 25 to 40 s each on 16 vCPUs (AMD EPYC), summing to 3.4 min."]}}], "notes_on_the_results": {"notes": ["The wavevectors were chosen by the learned potential PET-OMat, which gives 11.0 × 10⁻⁶/K for the mean coefficient at 300 K, on a structure that the potential relaxed and DFT didn't. In our tests such a set typically missed a denser one's mean coefficient by 1%, and one time in ten by 4%.", "No mode at these wavevectors has a negative Grüneisen parameter.", "In DFT the crystal has no imaginary mode at the wavevectors that were calculated for these numbers, near the volume that zero-point motion gives it. The electrons are smeared by 0.25 eV, which can hide an instability that comes from states near the Fermi level. The crystal is stable throughout the zone in the learned potential PET-OMat, on a structure that the potential relaxed and DFT didn't.", "A separate calculation of its harmonic spectrum, by frozen waves, found no imaginary mode at its own wavevectors."]}, "run_times": {"this_property": ["The learned potential PET-OMat, relaxation, and quasi-harmonic phonons in supercells (4-atom unit cell): 27 s on 4 vCPUs (Intel Xeon).", "Our DFT code, r²SCAN single point, 6 runs (4 atoms, 2,916 k-points, spin-polarised): 20 to 28 s each on 4 vCPUs (AMD EPYC), summing to 2.4 min.", "Our DFT code, r²SCAN single point, 10 runs (16 atoms, 120 k-points, spin-polarised): 76 s to 2.2 min each on 16 vCPUs (AMD EPYC), summing to 15 min.", "Together these used 4.1 vCPU-hours."]}}